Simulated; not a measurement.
{"formula": "ZnBe2Se3", "space_group": "Cc", "property": "point defect", "of": {"defect": "Al on Zn's site"}, "method": {"name": "HSE06 supercell at one k-point, with the atoms held where r²SCAN left them after a search in PBEsol, and corrected for its size", "program": "VASP 6.6.1, with our DFT code for the band gap and the permittivities, and pydefect 0.10.1 for the correction", "known_error": "Twenty donors' levels were 0.13 eV from measured ones on average, but the eight deeper than 0.1 eV were 0.3 off and the worst 1.2."}, "notes": ["Charges from +1 to −1 were calculated, in a supercell of 48 atoms whose images lie 9.9 Å apart. There, at one mean-value k-point, away from Γ, VASP relaxed twelve defect structures with PBEsol, and then, with r²SCAN, the best at each charge that the defect held. A relaxation stops, often at its first step in the second functional, once it is predicted to gain under 4 meV more in the first or 8 meV in the second, and that gain is counted. One that runs out of steps may have up to 50 meV left. The size correction (after Kumagai and Oba) uses a static permittivity of 8.2 to 8.3 by axis.", "Only the nearest neighbours are listed, so longer bonds may be left out.", "The remaining notes are on the crystal's structure and ground state.", "The gap in r²SCAN is typically 20 to 30% too narrow, by our tests."], "caution": "Some of these results are doubtful; see the notes after them.", "structure": {"cell": {"a": 6.517, "b": 11.322, "c": 6.505, "beta": 109.1}, "sites": [["Zn", "4a", 0, 0.0863, 0], ["Be", "4a", -0.0002, 0.4167, 0.0014], ["Be", "4a", 0.002, 0.2543, 0.502], ["Se", "4a", 0.1047, 0.4183, 0.3682], ["Se", "4a", 0.1349, 0.2621, 0.8701], ["Se", "4a", 0.1394, 0.0951, 0.3934]], "relaxed_in": "r²SCAN", "starting_structure": "a calculated one from the Alexandria database"}, "values": {"host_band_gap_eV": 3.53, "stable_charges": null, "transition_levels": [{"charges": "+1/-1", "above_valence_band_eV": null, "below_conduction_band_eV": null}]}, "ground_state": {"method": "r²SCAN", "program": "our DFT code", "energy_above_hull_meV_per_atom": 14, "magnetic_order": "none"}, "notes_on_the_results": {"notes": ["VASP then ran HSE06 on four of the defect's structures and on the perfect cell, with the atoms held. Those are the states that were stable in r²SCAN or might become so, and the hybrid hasn't tested any other charge. The valence-band top is the perfect cell's highest level, moved by r²SCAN's step from its k-point to the true top, and the gap of 3.5 eV is HSE06's by our DFT code.", "As the Fermi level rises through the gap, the defect's charge seems to go from +1 to −1. (+1/−1) isn't settled: at a charge of 0, the study in r²SCAN, with self-interaction taken out, traps its electron, and the hybrid binds it less than that study does, and by under 0.6 eV if at all, on a structure from that study. Whatever that state's energy, the charges +1 and −1 cross 3.23 eV above the valence-band top and 0.30 eV below the conduction-band bottom, so the donor level is at least that deep. The charge of −1 may not be stable at all, since the state at a charge of 0 may lie lower.", "Counting from the valence-band top, the study from r²SCAN's energies, in the same gap, has (+1/0) at 3.15 eV; (0/−1) at 3.30 eV. That study's energy at a charge of 0 isn't plain r²SCAN's, whose self-interaction tends to spread a carrier. The trapped electron's energy is taken from its orbital, as calculated in the same structure without that carrier. Not all of that study's levels are settled.", "At a charge of +1, it has 4 Se at 2.39 Å, where Zn had 4 Se at 2.43 Å. At a charge of −1, it has 3 Se at 2.44 Å and 1 Zn at 2.45 Å, where Zn had 4 Se at 2.43 Å (of which 1 Se is now 3.31 Å away), and lies 1.1 Å off the site.", "With self-interaction taken out, the study in r²SCAN traps an electron 0.38 eV from the conduction-band bottom, at a charge of 0. Methods can differ by half an eV or more on such a carrier, even on one structure.", "These further numbers aren't settled. A state at a charge of 0 isn't counted, since a carrier is bound less than in r²SCAN with its self-interaction taken out. If it is counted, then by HSE06's own states, at +1, 0 and −1, the metastable (+1/0) lies 0.22 eV below the conduction-band bottom.", "HSE06 often makes so wide a gap too narrow, by a few tenths of an eV or, in the widest, by over 2 eV, so levels may lie further from one edge or both than is given, and one just inside the true gap may be missed."]}, "run_times": {"this_property": ["Our DFT code, r²SCAN single point (12 atoms, 36 k-points): 9 s on 4 vCPUs (Intel Xeon 6975P-C).", "Our DFT code, HSE06 single point with band energies (12 atoms, 3×3×3 k-mesh, bands at 3 k-points): 64 s on 16 vCPUs (Intel Xeon Platinum 8488C).", "Our DFT code, r²SCAN single point with band energies (12 atoms, 100 k-points, bands at 4 k-points): 15 s on 4 vCPUs (AMD EPYC 9R14).", "Our DFT code, r²SCAN DFPT Γ-point phonons, permittivity and Born charges with their ground state (12 atoms, 36 k-points, further k-points of its own for the field's response): 31 s on 16 vCPUs (AMD EPYC).", "pydefect, finite-size charge corrections, 17 runs: 1 to 3 s each on 4 vCPUs, summing to 35 s.", "Its runs, timed or not, include those on the perfect crystal, and the semilocal search for the defect's structures."]}}